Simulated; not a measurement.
{"property": "capture of carriers at a defect's level", "host": "α-Al₂O₃", "formula": "Al2O3", "space_group": "R-3c", "defect": "C on a site of Al next to Ca on a site of Al", "symbol": "C_Al–Ca_Al", "level": "(+1/0)", "method": "Every value is calculated by DFT, and not measured, in our plane-wave PAW DFT code. Each is under its method's name: the screened hybrid HSE06; DD-r²SCAN, which is r²SCAN with a share of 1/ε∞ = 0.322 of unscreened exact exchange; the middle-range hybrid HISS; or plain r²SCAN, whose gap is too narrow. The cell has 190 sites, on r²SCAN's lattice, with one mean-value k-point and smooth cutoffs centred on 510 eV (HSE06 and HISS) and 540 eV (DD-r²SCAN and r²SCAN). Each charge's start came from a search of many sites, shapes and spins in r²SCAN and HSE06, on an earlier build. HSE06 relaxed those starts. To find two states that a downhill path joins, one charge's structure is then given the other charge and relaxed. Each method relaxed both states at those spins, and followed each along the line through the minima, with closed shells kept unpolarised. Lower electronic states were searched for at both minima's structures, and not at the other points. The points take a looser SCF tolerance than the default, which moved a test's energy by under 0.2 meV. Where the carrier leaves its orbital on the defect, the difference of the two curves is extended as a straight line. Levels have Kumagai and Oba's correction (Phys. Rev. B 89, 195205), and count from that method's own band edges. The ions beyond the cell are added, as a second vibration that a point charge displaces, to the relaxation energies, Huang–Rhys factors, light, barriers and cross-sections. Cross-sections follow Alkauskas, Yan and Van de Walle (Phys. Rev. B 90, 075202), on each method's anharmonic curves. All take HSE06's electron–phonon coupling with the bands within 26 meV of the edge, uncorrected for the cell's charge, and a point charge's Sommerfeld factor at HSE06's harmonic mean mass. That analysis is by our own code. There is no spin–orbit coupling, dispersion term, vibrational entropy or narrowing of the gap by vibrations.", "lab_check": {"result": "This kind missed most of the marks that were set before it was compared with measurements. Only its levels passed. The figures are HSE06's, mostly for Si, Ge and GaN, and no gate oxide or silicon nitride was checked.", "levels": "Passed in HSE06 and DD-r²SCAN, and missed in the other two. 55 of 57 were found, and missed by 0.13 eV on average (10% of the gap), and by up to 0.67. DD-r²SCAN's missed by 0.13, HISS's by 0.18 and r²SCAN's by 0.28. Differences within a host missed by 0.14 eV, which is 90% of their mean size, though those over 0.2 eV had the right sign in 93% of pairs. The only three in oxides (Ga₂O₃ and ZnO) were all about 0.4 eV too shallow (34 to 71% of their depth). HSE06's gaps of GaN and AlN are 8% too narrow, and the other hybrids' 5 to 16% too wide. Oxides' gaps may be further off.", "relaxation_energies": "Missed. 20 were too large by 0.17 eV on average (53% of the measured mean), as an offset and not a factor, and the other hybrids' were larger still. In GaN about 0.07 eV of that comes from how the measured ones are defined. Changes within a host were good to 28%, and those over 0.1 eV had the right sign in 96% of pairs. Ten phonon energies were 37% too low, largely as they leave out the ions beyond the cell.", "light": "Missed. All 16 energies were too low, by 0.45 eV on average (17%; DD-r²SCAN's missed by 12% and HISS's by 11%) and by up to 1.3 in ZnO, though changes over 0.2 eV within a host all had the right sign. Ten widths in GaN were within 11% on average, but their order was unreliable.", "cross_sections": "Missed badly. 30 of 44 got a value. The 16 that release under three times their relaxation energy were off by a median factor of 10, and by up to 10⁵. The other 14 were off by a median factor of about 6,000, and by up to 10¹⁰ or more, nearly all too low, as were all 7 at attractive centres.", "barriers": "Missed. The cross-sections' own had a value for only 11, which missed by 0.02 eV on average, or as much as their size. Of the 16 classical barriers on the curves, 8 were under 0.1 eV, and the rest were 0.12 to 2.3 eV. So a high barrier or a small cross-section here doesn't show that the real capture is slow."}, "known_error": "A random sample, of 69 levels of 25 defects, was repeated in HSE06 in a cell about twice as large, at one k-point. In gaps over 2 eV the levels moved by 0.3% of the gap on average, the relaxation energies by 1.5% of their mean and the barriers by 5% of theirs. In narrower gaps those were 1.3%, 7% and 27%, the last mostly in a few cases. Cross-sections typically moved under twofold, but at worst by over 10⁵ (in Ge). By the later, fuller set of those repeats, about one in nine distances between the minima, and one in seven Huang–Rhys factors, moved by 10% or more. Searching 26 crossings in all coordinates changed their barriers by about 20% of their mean, and lowered 5 by over 0.1 eV. In a small cell, VASP's HSE06 repeated 172 sums of the two relaxation energies to 0.3% of their mean in the wider gaps, and to 0.5% in the narrower. In one more it ended in another electronic state, and was 55% higher. A barrier that rests on an extended curve is rough. Searching 61 defects again, with three times the random moves, found a lower state at 7 of their 183 stable charges (4%).", "definitions": "Q is the mass-weighted distance along the straight line from the higher charge's minimum (x = 0) to the lower's (x = 1). A charge's relaxation energy is its energy at the other's structure above its own minimum. Its phonon energy is from the cell's curvature along Q about that minimum, and its Huang–Rhys factor counts the phonons in its relaxation. A barrier on the curves is the least classical energy at which the two states meet, with the carrier at its band's edge. Tunnelling or a crossing off the line can make a real activation energy far lower, and a repulsive centre's field adds to it. Marcus's is (released − λ)²/4λ, for the mean relaxation energy λ, where the two are within twofold. A capture is inverted if it releases more than the final charge's relaxation energy. Light's energies are vertical ones, between the level and that band's edge. They're given where they lie in the gap and both charges keep the carrier on the defect, and don't show that it glows. A width is at half height, for a Gaussian. It takes one vibration along the line for all those in the cell, and so is narrower than they would give wherever soft and stiff ones both take part. A cross-section is for direct capture by many phonons alone, into one final structure, and is the coefficient over √(3kT/m), with the density-of-states mass. It leaves out capture through excited or hydrogen-like states, other vibrations, Auger capture and light, so a real one can be far larger. The carrier is taken to be in its band, though many oxides trap holes by themselves. A host's atom between the sites, with an empty site beside it, has sometimes just swung aside by about 1 Å, with its bonds whole. A small v is a vacancy.", "notes_with_values_in_HSE06_unless_they_name_another_method": ["Some of these results are doubtful; see the notes after them."], "band_gap_eV": {"HSE06": 8.11, "DD-r²SCAN": 10.15, "HISS": 9.45, "r²SCAN": 7.15}, "level_above_valence_band_eV": {"HSE06": 1.56, "DD-r²SCAN": 2.59, "HISS": 2.04, "r²SCAN": 0.92}, "distance_between_the_minima_u½Å": {"HSE06": 1.49, "DD-r²SCAN": 1.33, "HISS": 1.34, "r²SCAN": 1.37}, "longest_move_of_an_atom_Å": {"HSE06": 0.17, "DD-r²SCAN": 0.15, "HISS": 0.15, "r²SCAN": 0.16}, "part_of_each_relaxation_energy_from_ions_beyond_the_cell_eV": 0.39, "states": [{"charge": 1, "net_spin_μB": 1, "structure_in_HSE06": "One Ca lies on a 6-fold site of Al, with 6 O at 2.08 to 2.34 Å. One C lies 0.93 Å from a 6-fold site of Al, with 3 O at 1.28 to 1.29 Å. Those two atoms are 3.07 Å apart.", "relaxation_is_a_rough_one_from_an_extended_curve_in": "r²SCAN", "relaxation_energy_eV": {"HSE06": 1.23, "DD-r²SCAN": 1.39, "HISS": 1.39, "r²SCAN": 0.97}, "phonon_energy_meV": {"HSE06": 59, "DD-r²SCAN": 69, "HISS": 69, "r²SCAN": 55}, "Huang_Rhys_factor": {"HSE06": 18.0, "DD-r²SCAN": 18.0, "HISS": 18.0, "r²SCAN": 14.0}}, {"charge": 0, "net_spin_μB": 0, "structure_in_HSE06": "One Ca lies on a 6-fold site of Al, with 6 O at 2.00 to 2.35 Å. One C lies 0.92 Å from a 6-fold site of Al, with 3 O at 1.27 to 1.30 Å. Those two atoms are 3.07 Å apart.", "relaxation_energy_eV": {"HSE06": 1.5, "DD-r²SCAN": 1.46, "HISS": 1.48, "r²SCAN": 1.31}, "phonon_energy_meV": {"HSE06": 64, "DD-r²SCAN": 72, "HISS": 72, "r²SCAN": 64}, "Huang_Rhys_factor": {"HSE06": 21.0, "DD-r²SCAN": 19.0, "HISS": 19.0, "r²SCAN": 18.0}}], "electron_capture": {"reaction": "C_Al–Ca_Al(+1) + e⁻ → C_Al–Ca_Al(0)", "centre": "attractive", "energy_released_eV": {"HSE06": 6.56, "DD-r²SCAN": 7.56, "HISS": 7.4, "r²SCAN": 6.23}, "barrier_on_the_curves_eV": {"HSE06": "over 2.5", "DD-r²SCAN": "over 2.5", "HISS": "over 2.5", "r²SCAN": "over 2.5"}, "Marcus's_barrier_eV": {"HSE06": "over 2.5", "DD-r²SCAN": "over 2.5", "HISS": "over 2.5", "r²SCAN": "over 2.5"}, "emitted_light_eV": {"HSE06": 5.06, "DD-r²SCAN": 6.09, "HISS": 5.92, "r²SCAN": 4.92}, "its_width_at_0_K_eV": {"HSE06": 0.83, "DD-r²SCAN": 0.81, "HISS": 0.82, "r²SCAN": 0.79}, "absorbed_light_that_frees_the_carrier_eV": {"HSE06": 7.78, "DD-r²SCAN": 8.95, "HISS": 8.8}, "doubts_on_the_cross_section": "In HSE06 the capture releases over three times its relaxation energy, where one vibration gives far too little, and other routes usually take over. An attractive centre often captures much faster through its hydrogen-like states.", "direct_multiphonon_cross_section_at_300_K_cm²": {"HSE06": "under 1e-24", "DD-r²SCAN": "under 1e-24", "HISS": "under 1e-24", "r²SCAN": "under 1e-24"}, "in_HSE06": {"coupling_eV_per_u½Å": 0.019, "coupling_taken_at": "C_Al–Ca_Al(0)", "Sommerfeld_factor_at_300_K": 10.0}}, "hole_capture": {"reaction": "C_Al–Ca_Al(0) + h⁺ → C_Al–Ca_Al(+1)", "centre": "neutral", "energy_released_eV": {"HSE06": 1.56, "DD-r²SCAN": 2.59, "HISS": 2.04, "r²SCAN": 0.92}, "barrier_rests_on_an_extended_curve_in": "HSE06, DD-r²SCAN and r²SCAN", "barrier_on_the_curves_eV": {"HSE06": 0.03, "HISS": 0.09, "r²SCAN": 0.0}, "Marcus's_barrier_eV": {"HSE06": 0.01, "DD-r²SCAN": 0.24, "HISS": 0.06, "r²SCAN": 0.01}, "emitted_light_eV": {"HSE06": 0.33, "DD-r²SCAN": 1.2, "HISS": 0.65}, "its_width_at_0_K_eV": {"DD-r²SCAN": 0.77}, "absorbed_light_that_frees_the_carrier_eV": {"HSE06": 3.06, "DD-r²SCAN": 4.05, "HISS": 3.52, "r²SCAN": 2.23}, "direct_multiphonon_cross_section_at_300_K_cm²": {"HSE06": 1.7e-16, "DD-r²SCAN": 1.7e-18, "HISS": 4.7e-17, "r²SCAN": 2.5e-16}, "its_range_among_the_hybrids_in_decades": 2.0, "in_HSE06": {"coupling_eV_per_u½Å": 0.0069, "coupling_taken_at": "C_Al–Ca_Al(+1)", "Sommerfeld_factor_at_300_K": 1.0, "coefficient_at_300_K_cm³_per_s": 1.3e-09, "cross_section_cm²": {"150 K": 2.3e-16, "450 K": 1.4e-16}, "its_activation_energy_near_300_K_eV": -0.01}}, "agreement_between_methods": {"the_level_lies": {"in the gap's lower half": "HSE06, DD-r²SCAN, HISS and r²SCAN"}, "the_lower_barrier_on_the_curves_is": {"the hole's": "HSE06, DD-r²SCAN, HISS and r²SCAN"}, "the_electron's_capture_is": {"inverted": "HSE06, DD-r²SCAN, HISS and r²SCAN"}, "the_hole's_capture_is": {"inverted": "HSE06, DD-r²SCAN and HISS", "not inverted": "r²SCAN"}, "range_of_λ_among_the_hybrids_as_percent_of_its_mean": 5}, "atoms_in_HSE06": {"orbital_that_takes_the_carrier": "By Löwdin's projections at x = 0.5 and one k-point, which can make like atoms differ, it has 63% on O4 (mostly p) and 18% on O9 (mostly p), and 3% on the half of the atoms that is furthest from the defect.", "bonds_and_near_distances_that_change_most_Å_from_+1_to_0": ["O4–O9 2.20 → 2.46", "O10–Al2 1.891 → 2.016", "O4–Al1 1.804 → 1.703", "Al3–O9 1.836 → 1.745", "O12–Al2 1.830 → 1.917", "O4–Ca1 2.079 → 2.001", "O4–Al2 1.831 → 1.762"], "columns": "atom | place at x = 0, in Å from the defect's middle | move to x = 1, in Å | moments at x = 0 and 1, in μB | Bader charges likewise", "nearest_atoms": ["Ca1 | 0.00 1.30 -0.81 | 0.01 0.01 0.01 | 0.03 0.00 | 1.56 1.54", "C1 | 0.00 -1.30 0.81 | 0.00 0.00 -0.01 | 0.00 0.00 | 2.40 2.40", "O1 | 0.64 -0.20 0.86 | 0.00 0.00 0.01 | 0.00 0.00 | -1.40 -1.40", "O2 | 0.66 -2.42 0.78 | 0.01 0.00 0.00 | 0.00 0.00 | -1.42 -1.42", "O3 | -1.29 -1.30 0.83 | 0.00 -0.01 0.00 | 0.00 0.00 | -1.41 -1.42", "O4 | -0.94 -0.39 -1.56 | 0.00 0.13 -0.02 | 0.61 0.00 | -1.10 -1.63", "O5 | 1.94 1.60 -1.48 | 0.02 0.00 0.00 | 0.00 0.00 | -1.68 -1.68", "O6 | -1.03 3.03 -1.47 | -0.01 0.01 -0.01 | 0.00 0.00 | -1.68 -1.68", "O7 | -1.50 1.52 0.87 | 0.00 0.02 0.01 | 0.00 0.00 | -1.69 -1.69", "O8 | 0.80 2.71 0.84 | 0.01 0.02 0.02 | 0.01 0.00 | -1.68 -1.69", "O9 | -0.82 -2.59 -1.57 | 0.05 -0.12 0.01 | 0.23 0.00 | -1.51 -1.70", "O10 | 0.93 0.12 -3.59 | 0.02 0.00 -0.01 | 0.01 0.00 | -1.72 -1.72", "Al1 | -2.48 0.06 -2.38 | 0.06 0.02 0.04 | 0.01 0.00 | 2.59 2.58", "O11 | -1.62 1.35 -3.56 | -0.04 0.04 -0.07 | 0.03 0.00 | -1.71 -1.73", "Al2 | 0.06 -1.34 -2.77 | -0.08 -0.01 0.15 | 0.01 0.00 | 2.59 2.59", "Al3 | 0.01 -4.04 -2.33 | 0.00 -0.03 0.00 | 0.01 0.00 | 2.59 2.59", "O12 | 0.75 -2.79 -3.65 | -0.01 0.01 0.01 | 0.00 0.00 | -1.73 -1.72"]}, "curves_in_HSE06": {"columns": "x | Q in u½Å | the cell's energy in eV above its own minimum, of C_Al–Ca_Al(+1) | of C_Al–Ca_Al(0). Brackets mark a point that the curve leaves out, as one charge's electrons are changing their state there or before it, and a dash one that wasn't obtained.", "points": ["-1.61 | -2.39 | 2.614 | 7.815", "-1.20 | -1.78 | 1.411 | 5.499", "-0.80 | -1.19 | 0.609 | 3.636", "-0.40 | -0.59 | 0.147 | 2.175", "0.00 | 0.00 | 0.000 | 1.105", "0.25 | 0.37 | 0.056 | 0.619", "0.50 | 0.74 | 0.219 | 0.274", "0.75 | 1.12 | 0.482 | 0.068", "1.00 | 1.49 | 0.832 | 0.000", "1.36 | 2.02 | (1.433) | 0.139", "1.74 | 2.59 | (2.079) | 0.600", "2.13 | 3.18 | – | 1.400", "2.55 | 3.79 | – | 2.602"]}, "host_crystal": {"primitive_cell_Å": ["-4.7596 0.0000 0.0000", "2.3798 -4.1219 0.0000", "-2.3798 1.3740 4.3321"], "supercell_matrix": [[-2, -3, -1], [0, 2, -1], [3, 0, -1]], "nearest_image_Å": 12.7, "means_over_directions_in_r²SCAN": {"optical_permittivity": 3.1, "static_permittivity": 10.1, "mean_longitudinal_optical_phonon_meV": 108}, "masses_of_one_band_and_valley_in_HSE06": {"electron": {"density_of_states": 0.38, "harmonic_mean": 0.38}, "hole": {"density_of_states": 2.1, "harmonic_mean": 0.9}}}, "notes_on_the_results": {"notes_with_values_in_HSE06_unless_they_name_another_method": ["The search for starts, in HSE06 or r²SCAN, met a state a little under its own lowest C_Al–Ca_Al(+1), at this charge or another, in which the host had rearranged further or another defect had formed. That state wasn't taken as a start.", "This C_Al–Ca_Al(0) lies 0.51 eV above the lowest that was found at that charge, and so is metastable. The level between the two charges' lowest states is at 1.05 eV from the valence band's edge."]}, "run_times": ["HSE06 relaxation and search for lower electronic states in our DFT code, 4 runs (190 atoms): 18 to 52 s each on one H100.", "HSE06 in our DFT code: both charges' relaxations, the points of both curves, and the searches for lower electronic states (190 atoms): 160 s on one H100.", "HSE06 relaxation of the perfect supercell, and band edges in the primitive cell, in our DFT code (190 atoms): 22 s on one H200.", "HSE06 electron–phonon couplings with the band edges in our DFT code (190 atoms): 103 s on one H100.", "DD-r²SCAN in our DFT code: both charges' relaxations, the points of both curves, and the searches for lower electronic states (190 atoms): 255 s on one H100.", "DD-r²SCAN relaxation of the perfect supercell, and band edges in the primitive cell, in our DFT code (190 atoms): 14 s on one H200.", "HISS in our DFT code: both charges' relaxations, the points of both curves, and the searches for lower electronic states (190 atoms): 260 s on one H100.", "HISS relaxation of the perfect supercell, and band edges in the primitive cell, in our DFT code (190 atoms): 28 s on one H200.", "r²SCAN in our DFT code: both charges' relaxations, the points of both curves, and the searches for lower electronic states (190 atoms): 686 s on 32 vCPUs (AMD EPYC 9755).", "r²SCAN relaxation of the perfect supercell, and band edges in the primitive cell, in our DFT code (190 atoms): 12 s on 32 vCPUs (AMD EPYC)."]}